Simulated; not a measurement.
{"formula": "Nb3Si2", "space_group": "P4/mbm", "property": "dilute substitutional solute", "of": {"solute": "Ti"}, "method": {"name": "r²SCAN supercell, relaxed in a fixed cell and corrected for its strain", "program": "dft", "known_error": "In pure non-magnetic metals, plain r²SCAN missed 22 measured heats of solution by 0.13 eV on average and up to 0.5, 32 changes of volume by 0.6 Å³ and up to 3.8, with transition metals' the worst, and 18 bindings with a vacancy by 0.07 eV and up to 0.2, and all three heats at saturation were 0.3 to 0.7 eV too high; no compound was checked."}, "notes": ["One atom of Ti took the place of one of Nb or Si in a supercell of 60 atoms that repeats every 9.5 Å, and the atoms were relaxed in the fixed cell. Each of three unlike sites was calculated.", "An element's sites are numbered in the order in which the structure lists them."], "values": {"replaces": "Nb", "site": ["Nb", "2a", 0, 0, 0], "heat_of_solution_from_its_element_eV": -1.53, "chemical_potential_of_the_replaced_atom_for_that_heat_from_its_element_eV": -1.0, "heat_of_solution_at_saturation_eV": -0.03, "change_of_volume_Å3_per_solute_atom": -1.6}, "structure": {"cell": {"a": 6.732, "c": 3.502}, "sites": [["Nb", "2a", 0, 0, 0], ["Nb", "4h", 0.1718, 0.6718, 0.5], ["Si", "4g", 0.3729, 0.8729, 0]], "relaxed_in": "r²SCAN", "starting_structure": "a calculated one from the Materials Project"}, "ground_state": {"method": "r²SCAN", "program": "dft", "energy_above_hull_meV_per_atom": 16, "magnetic_order": "none"}, "notes_on_the_results": {"notes": ["Its heat of solution on Nb1 is −1.53 eV, counted from ω-Ti (space group P6/mmm, lower in r²SCAN than its usual form), so dissolving it gives off heat. That is for the growth of the host that favours the solute most, with a chemical potential, counted from the element at 0 K, of −1.00 eV for Nb, in equilibrium with solid NbSi₂ from the Materials Project and solid Nb₅Si₃ from the Materials Project. The heat would be −1.35 eV on Nb2 and 2.18 eV on Si, in the growth that favours each. At saturation the heat on Nb1 is −0.03 eV, with chemical potentials, counted from the elements at 0 K, of −1.50 eV for Ti and −1.00 eV for Nb, in equilibrium with solid Nb₅Si₃ from the Materials Project and solid TiNb₄Si₃ from our own calculations. That heat depends on how stable solid TiNb₄Si₃ really is, for which only a predicted structure was used. With little or no cost even then, it may dissolve far beyond the dilute limit, or form a compound that isn't listed.", "With the Ti on Nb1, relaxing moves the nearest atoms: 4 Si by 0.02 Å inwards; 8 Nb by 0.01 Å inwards. The Ti stays on the site, and as nearest neighbours has 4 Si at 2.63 Å and 8 Nb at 3.04 Å. By the cell's stress and the host's bulk modulus, each atom of Ti would shrink the crystal by 1.6 Å³, or 10% of a mean atom's volume. The Ti has next to no moment.", "On Nb2 the Ti would change the volume by −1.1 Å³, and has 6 Si at 2.57 to 2.66 Å and 4 Nb at 3.04 Å. On Si it would change the volume by +5.8 Å³, and has 1 Si at 2.53 Å and 8 Nb at 2.62 to 2.79 Å.", "No site between the atoms was calculated. Each cell was relaxed again after the Ti had been pushed 0.3 Å off its place, so that no symmetry could hold it. That gained no more than 0.02 eV. A lower form may still have been missed. Zero-point motion and the entropy of vibrations are left out."]}, "run_times": {"this_property": ["Choice of a supercell: 3 s on 16 vCPUs (AMD EPYC).", "r²SCAN single point (10 atoms, 900 k-points): 17 s on 4 vCPUs (AMD EPYC).", "r²SCAN single point, 2 runs (10 atoms, 900 k-points): 18 to 19 s each on 4 vCPUs (AMD EPYC).", "r²SCAN single point, 6 runs (60 atoms): from 26 s (3×3×3 k-mesh, spin-polarised) to 1.7 min (150 k-points) on 16 vCPUs, summing to 6.1 min.", "r²SCAN relaxation in a fixed cell, 9 runs (60 atoms, 3×3×3 k-mesh): from 15 s (4 steps) to 83 s (6 steps) on 16 vCPUs (AMD EPYC), summing to 6.6 min.", "Together these used 3.5 vCPU-hours.", "Its runs, timed or not, include those on the perfect crystal, but not any shared ones behind its elements' energies and its competing phases."]}}